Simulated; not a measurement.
{"formula": "Mg6CoO8", "space_group": "Fm-3m", "property": "magnetic ordering temperature, exchange couplings and magnons", "method": {"name": "r²SCAN+U (U = 2.3 eV on Co) fit to collinear orders' energies, with a classical Monte Carlo", "program": "The DFT code and UppASD 6.0.2", "known_error": "On oxides and fluorides with a U it was mostly too low, and came within a quarter of the measured ordering temperature for 7 of 9 in our first test but only 1 of 11 in a second, where it gave 0.1 to 2 times the measured one, and it was far too high for a ferromagnetic iodide."}, "notes": ["These values belong to the calculated collinear order, which may well not be the real one, and another order would have others.", "The couplings are from the energies of collinear orders, with the relaxed crystal held. 10 runs were made, in cells of up to 60 atoms. The k-meshes have 54 to 108 points.", "The model leaves out anisotropy, which can hold a collinear order against a small gain.", "The Curie–Weiss temperature is much rougher than an ordering temperature, and can have the wrong sign where couplings compete.", "A coupling's neighbours are the number of such pairs that an atom of its first site has, on average.", "With the same couplings, quantum spins S would have mean-field and Curie–Weiss temperatures (S + 1)/S times as large as these classical ones.", "With a U the couplings and magnons may still be too strong. Classical spins order too low, which can hide that in the temperature.", "The remaining notes are on the crystal's structure and ground state.", "In our tests on oxides, the gap in r²SCAN with a U missed measured ones by 0.5 eV on average, and was about as often too wide as too narrow.", "r²SCAN+U can choose the wrong magnetic order, or give one to a crystal that really has none."], "caution": "Some of these results are doubtful; see the notes after them.", "structure": {"cell": {"a": 8.338}, "sites": [["Mg", "24d", 0, 0.25, 0.25], ["Co", "4a", 0, 0, 0], ["O", "8c", 0.25, 0.25, 0.25], ["O", "24e", 0.2278, 0, 0]], "relaxed_in": "r²SCAN+U (U = 2.3 eV on Co)", "starting_structure": "a calculated one from the Alexandria database"}, "values": {"neel_temperature_K": null, "mean_field_temperature_K": null, "curie_weiss_temperature_K": -3.9, "model_keeps_the_order": false, "magnon_bandwidth_meV": null, "mean_spins_with_what_they_induce_μB": {"Co": 1.0}, "chief_couplings": [{"pair": "Co–Co", "distance_Å": 5.9, "neighbours": 6, "spins": "67% opposed", "J_meV": -0.1}, {"pair": "Co–Co", "distance_Å": 5.9, "neighbours": 6, "spins": "67% opposed", "J_meV": -0.07}, {"pair": "Co–Co", "distance_Å": 8.34, "neighbours": 6, "spins": "parallel", "J_meV": 0.0}]}, "ground_state": {"method": "r²SCAN+U", "program": "dft", "energy_above_hull_meV_per_atom": 0, "magnetic_order": "antiferromagnetic"}, "notes_on_the_results": {"notes": ["They are fitted to E = −Σ J e·e over pairs of unit vectors, so a positive J favours parallel spins. There are 3 couplings, out to 8.3 Å, which take in those of longer bonds. The fit misses the energies by 0.00 meV per spin, where those energies span 0.67 meV per spin. Its orbitals' filling has less symmetry than its atoms, so pairs that only the atoms' symmetry relates have couplings of their own, and the spins' order is given its best orientation to the orbitals. The model keeps that filling at every temperature.", "All of one atom's couplings add up to: Co +0.32 meV. In such a sum each counts as positive where it favours this order. In the model, parallel spins lie 0.67 meV per spin above this order, with the structure held.", "Cooled in UppASD, the model ends in a spiral or canted state, 0.01 meV per spin below this order. That gain is 5.0% of the cooled state's energy. In that state the Co–Co pairs at 5.90 Å that are opposed in this order have a mean cosine of −0.51, and the Co–Co pairs at 5.90 Å that are parallel in this order have a mean cosine of +0.04.", "In a classical Monte Carlo (UppASD) the cooled state orders at 0.43 K, against 1.3 K in mean field. Since that state isn't the collinear order that was calculated, neither of its temperatures is given as a value."]}, "run_times": {"this_property": ["r²SCAN+U single point, 10 runs (spin-polarised): from 8 s (30 atoms, 108 k-points) to 72 s (45 atoms, 72 k-points) on 16 vCPUs (Intel Xeon), summing to 7.1 min.", "UppASD, classical Heisenberg Monte Carlo temperature scan with the model's ground state (2 spins and 18 couplings per cell, supercells of some thousands of spins): 91 s on 16 vCPUs (AMD EPYC).", "Together these used 2.3 vCPU-hours."]}}